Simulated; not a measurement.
{"formula": "YInTe2", "space_group": "Pmmn", "property": "spin–orbit splittings at the band edges", "method": {"name": "r²SCAN with spin–orbit coupling", "program": "dft", "known_error": "In our tests on 11 semiconductors with no atom heavier than tellurium, r²SCAN's split-off energies were typically 5% under the measured ones (in Carrier and Wei, arXiv:cond-mat/0403409), while its gaps are usually too narrow, and its spin splittings have had only one test against measurement (Sakano et al., arXiv:1205.3005)."}, "notes": ["The bands, and so the gap, were made self-consistent with spin–orbit coupling, with no atom moved.", "The crystal has an inversion, which with time reversal keeps every level twofold, so no band's spins are split.", "Coordinates of k are in the reciprocal axes of the conventional cell."], "caution": "The crystal's structure or ground state is in some doubt; see the notes after the results.", "structure": {"origin_choice": 2, "cell": {"a": 4.325, "b": 6.375, "c": 9.562}, "sites": [["Y", "2a", 0.25, 0.25, 0.1175], ["In", "2a", 0.25, 0.25, 0.6057], ["Te", "2b", 0.25, 0.75, 0.1164], ["Te", "2b", 0.25, 0.75, 0.6624]], "relaxed_in": "r²SCAN+rVV10", "starting_structure": "a calculated one from the Alexandria database"}, "values": {"r²SCAN_gap_without_the_coupling_eV": 0.13, "r²SCAN_gap_with_the_coupling_eV": 0.08, "valence_top_at": "zone-boundary point k = (0, 0, 0.5)", "conduction_bottom_at": "near k = (0.48, 0, 0)", "valence_spin_splitting_meV": 0, "valence_spin_splitting_coefficient_α_eV_Å": 0, "conduction_spin_splitting_meV": 0, "conduction_spin_splitting_coefficient_α_eV_Å": 0}, "ground_state": {"method": "r²SCAN+rVV10", "program": "dft", "energy_above_hull_meV_per_atom": 61, "magnetic_order": "none"}, "notes_on_the_results": {"notes": ["Without the coupling, neither edge is a threefold level that lies clear of the other bands, so no split-off energy is given.", "The remaining notes are on the crystal's structure and ground state.", "Another structure of this formula, one built by analogy with a form of TlYTe₂, in space group R-3m, lies 42 meV per atom below the crystal.", "In r²SCAN+rVV10, a gap as narrow as this crystal's is often half the real one, or less."]}, "run_times": {"this_property": ["r²SCAN single point, 2 runs (8 atoms): 4 s (36 k-points) and 8 s (144 k-points) on 4 vCPUs (AMD EPYC).", "r²SCAN single point with band energies (8 atoms, 96 k-points, bands at 109 k-points): 4 s on 16 vCPUs (AMD EPYC).", "r²SCAN single point with band energies, 2 runs (8 atoms, 96 k-points): 7 s (bands at 7 k-points) and 8 s (bands at 15 k-points) on 4 vCPUs (AMD EPYC).", "r²SCAN+SOC single point with band energies (8 atoms, 60 k-points, with a search for the band edges over many further k-points): 7 s on 16 vCPUs (AMD EPYC).", "Together these used 4.7 vCPU-minutes."]}}